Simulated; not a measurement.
{"formula": "SnO2", "space_group": "P4_2/mnm", "property": "surface energy and band edges", "of": {"face": "(1 0 1)", "termination": "O, with Sn at 0.81 Å beneath it as cut"}, "method": {"name": "r²SCAN on a slab, with HSE06 for the band edges that are marked so", "program": "dft", "known_error": "In our tests on ten faces, ionisation energies were on average 0.4 eV off in HSE06 and 0.8 in r²SCAN, and up to 1.1 and 1.7 too low (MgO), and seven faces' affinities 0.3 and 0.4 eV off on average, and up to 0.9 and 1.2; the surface energy is untested."}, "notes": ["The band edges are the crystal's own, and leave out the face's states in the gap.", "The cut breaks 14.7 Sn–O (2.07 Å) bonds per nm², for the two new faces together.", "The slab is bare and stoichiometric. A learned potential (PET-OMat) chose its cut and starting positions, from which r²SCAN relaxed it, with its middle held. A reconstruction may have been missed.", "The values leave out spin–orbit coupling.", "The remaining notes are on the crystal's structure and ground state.", "The gap of an oxide of Zn, Cd, In or tetravalent Sn in r²SCAN is often half the real one."], "values": {"surface_energy_J_per_m2": 1.75, "ionisation_energy_eV": 7.76, "electron_affinity_eV": 5.99, "ionisation_energy_hse06_eV": 8.62, "electron_affinity_hse06_eV": 5.78, "gap_at_face_eV": 1.33, "filled_surface_states_above_valence_top_eV": 0.27, "empty_surface_states_below_conduction_bottom_eV": 0.17, "tensile_surface_stress_averaged_over_directions_N_per_m": 2.9, "outer_atoms_move_out_from_slab_middle_A": {"O": 0.02}}, "measured": ["Measured on SnO2 (P42/mnm): electron affinity 5 eV.", "Measured on SnO2 (P42/mnm): electron affinity 4.5 eV.", "Measured on SnO2 (P42/mnm): electron affinity 4.8 eV.", "Measured on SnO2 (rutile, P42/mnm): ionisation energy 8.5 eV.", "Measured on SnO2 (P42/mnm): ionisation energy 8.6 eV."], "structure": {"cell": {"a": 4.76, "c": 3.201}, "sites": [["Sn", "2a", 0, 0, 0], ["O", "4f", 0.3059, 0.3059, 0]], "relaxed_in": "r²SCAN", "starting_structure": "a calculated one from the Materials Project", "slab": {"atoms": 42, "thickness_A": 18.6, "surface_cell": {"a": 4.76, "b": 5.74, "gamma": 90.0}}}, "ground_state": {"method": "r²SCAN", "program": "dft", "energy_above_hull_meV_per_atom": 0, "magnetic_order": "none"}, "notes_on_the_results": {"notes": ["The remaining notes are on the crystal's structure and ground state.", "The crystal's relaxation began in space group Pnnm with 6 atoms in the primitive cell, and ended within 0.03 Å of the higher symmetry of space group P4_2/mnm."]}, "run_times": {"this_property": ["The learned potential PET-OMat, first guess at the structure, which DFT may not use (6 atoms): 9 s on 4 vCPUs (AMD EPYC).", "The learned potential PET-OMat, screening and relaxations of candidate slabs, 3 runs (at most 128 atoms): from 35 s (1 face) to 4.3 min (13 faces) on 16 vCPUs (AMD EPYC), summing to 5.7 min.", "r²SCAN relaxation in a fixed cell, 5 runs (cell with vacuum): from 9 s (30 atoms, 15 k-points, 5 steps) to 17 s (30 atoms, 20 k-points, 5 steps) on 16 vCPUs, summing to 59 s.", "r²SCAN relaxation in a fixed cell (18 atoms, 20 k-points, cell with vacuum, 5 steps): 23 s on 4 vCPUs (AMD EPYC).", "r²SCAN single point, 11 runs: from 5 s (6 atoms, 168 k-points) to 32 s (30 atoms, 35 k-points, cell with vacuum) on 4 vCPUs (AMD EPYC), summing to 3.2 min.", "r²SCAN single point (42 atoms, 20 k-points, cell with vacuum): 13 s on 16 vCPUs (AMD EPYC).", "r²SCAN single point with band energies, 3 runs (cell with vacuum): from 32 s (42 atoms, 21 k-points, bands at 28 k-points) to 34 s (30 atoms, 35 k-points, bands at 37 k-points) on 16 vCPUs, summing to 99 s.", "r²SCAN single point with band energies, 2 runs (6 atoms, bands at 1 k-point): 5 s (175 k-points) and 5 s (108 k-points) on 4 vCPUs (AMD EPYC).", "HSE06 single point (6 atoms, 175 k-points): 7 s on 16 vCPUs (Intel Xeon).", "HSE06 single point, 3 runs (cell with vacuum): from 34 s (18 atoms, 12 k-points) to 1.7 min (30 atoms, 8 k-points) on 16 vCPUs, summing to 3.8 min.", "Together these used 3.6 vCPU-hours.", "These runs were for 3 cuts of its faces together."]}}